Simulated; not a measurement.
{"formula": "BiNiO3", "space_group": "R3", "property": "magnetic ground state among collinear orders", "method": {"name": "r²SCAN+U (U = 2.4 eV on Ni)", "program": "dft", "known_error": "On oxides and halides with a U in our tests, it told rightly whether a magnet has a net moment or is an antiferromagnet in 158 of 184, missed measured ordered moments by 0.3 μB on average, and gave an order to 10 of 11 that really have none. Its competing phases and elements may have used one too. Put on one zero, their energies agreed within 0.13 meV per atom in nine of ten, but about one magnetic run in fifty ended in another state."}, "notes": ["The moments are spins alone, and a site's is that within a sphere whose radius is about 0.4 of its atom's shortest bond.", "A label such as Ni1 counts that element's sites, in the structure's order.", "The values with spin–orbit coupling rest on a further run, with no atom moved and the spins started along c. All the others leave it out.", "In our tests on oxides of divalent Mn or Ni, the gap in r²SCAN with a U was mostly too narrow, by up to 1.8 eV."], "caution": "Some of these results are doubtful; see the notes after them.", "structure": {"cell": {"a": 5.439, "c": 14.417}, "sites": [["Bi", "3a", 0, 0, 0], ["Bi", "3a", 0, 0, 0.4866], ["Ni", "3a", 0, 0, 0.205], ["Ni", "3a", 0, 0, 0.7015], ["O", "9b", 0.0343, 0.6861, 0.2758], ["O", "9b", 0.0787, 0.356, 0.7708]], "relaxed_in": "r²SCAN+U (U = 2.4 eV on Ni)", "starting_structure": "a calculated one from the Alexandria database"}, "values": {"magnetic_order": "ferrimagnetic", "kind_of_order_is_decided_in_this_method": true, "net_moment_μB_per_formula_unit": 0.0, "site_moments_μB": {"Ni1": 1.67, "Ni2": -1.66}, "with_spin_orbit": {"sizes_of_spin_moments_μB": {"Ni": 1.67}}, "without_it_on_the_same_k_points": {"sizes_of_spin_moments_μB": {"Ni": 1.67}}, "list_of_orders": [{"order": "the ground state's order (spins opposed in all of the Ni1–Ni2 pairs at 3.93 Å and all at 3.99 Å)", "energy_meV_per_magnetic_atom": -46}, {"order": "spins opposed in 2/3 of the Ni1–Ni2 pairs at 3.93 Å and 2/3 at 3.99 Å", "energy_meV_per_magnetic_atom": -32}, {"order": "spins opposed in none of the Ni1–Ni2 pairs at 3.93 Å and all at 3.99 Å", "energy_meV_per_magnetic_atom": -30}, {"order": "spins opposed in 1/3 of the Ni1–Ni2 pairs at 3.93 Å and 2/3 at 3.99 Å", "energy_meV_per_magnetic_atom": -26}, {"order": "parallel spins", "energy_meV_per_magnetic_atom": 0}]}, "ground_state": {"method": "r²SCAN+U", "program": "dft", "energy_above_hull_meV_per_atom": 37}, "notes_on_the_results": {"notes": ["By their coarse meshes of k-points, the list's energies can be several meV off.", "Its opposed Ni moments are equal, as in an antiferromagnet, and it counts as ferrimagnetic only because no symmetry relates their sites. Spins are opposed in all of the Ni1–Ni2 pairs at 3.92 Å and in all at 3.99 Å. The pairs that O bridges at over 140° are Ni–O–Ni at 3.99 Å (147°), all opposed.", "This is the lowest state found from nine collinear starts. The list's distances and energies, per Ni, are from rougher runs with fewer k-points, on the structure relaxed from parallel spins. With the two compared states relaxed and with the full k-points, this state lies 51 meV per Ni below parallel spins. The list leaves out further states, from −22 up."]}}